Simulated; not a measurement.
{"title": "AsH₃(g) → AsH₂* + H*, at the two atoms of one dimer (bare Ge and bare P) on Ge(001)-2×1", "sort": "dissociative adsorption", "process": "epitaxy on Ge from the vapour, or its doping, pretreatment or contamination", "equation": "AsH₃(g) → AsH₂* + H*", "surface": "Ge(001)-2×1: rows of dimers, eight to a cell. It is clean. The site is the two atoms of one dimer (Ge and P), which are bare. In the equation, * marks a group on the surface.", "molecules": ["arsine"], "series": [{"series": "dissociative adsorption, as the site's atoms change (reaction: AsH₃(g) → AsH₂* + H*; crystal: Ge; face: (001)-2×1; cover of the other sites: none; site: the two atoms of one dimer)", "what_changes": "the site's atoms", "here": "at the two atoms of one dimer (bare Ge and bare P)"}, {"series": "dissociative adsorption, as the reaction changes (crystal: Ge; face: (001)-2×1; cover of the other sites: none; at the two atoms of one dimer (bare Ge and bare P))", "what_changes": "the reaction", "here": "AsH₃(g) → AsH₂* + H*"}], "method": {"slab": "The slab has 7 atomic layers, and was built at the bulk's r²SCAN+rVV10 lattice constants. Its lowest two layers are held, as is the underside's ending of H. The top's reconstruction and cover were chosen, and weren't tested against others. For this record DFT relaxed all but the 64 held atoms of the slab's 144 (Ge₁₁₁PH₃₂), in a periodic cell of 16.00 by 16.00 Å at 90° (2.56 nm²) that is 25 Å high.", "dft": "Plane-wave PAW DFT in our DFT code, with a cutoff of 510 eV (around which the plane waves fade out), the single k-point (0.25, 0.25), Gaussian smearing of 0.02 eV and a dipole correction. Each gas is one molecule in a box, at the same cutoff. Structures were converged on r²SCAN+rVV10's own forces, to 0.03 eV/Å unless a doubt says otherwise, by our optimiser, in which a learned potential only chooses the next point. Each energy is then a single point with a search for lower electronic states, magnetic ones included. The values in HSE06-D3(BJ), rev-vdW-DF2 and RPBE are such single points on r²SCAN+rVV10's structures, and not those methods' own minima or saddles. RPBE has no dispersion term, so can put a state that dispersion binds, as it does a large adsorbed molecule, far too high.", "search": "Paths were searched with the potential PET-MAD (PET-MAD-S 1.6, learned from r²SCAN without spin), with D3(BJ) added. From 2 choices of reacting atoms it relaxed 210 poses with the bonds half made, tried to climb from 32 of them to saddles, and drove the bonds from 20 other starts, and found 46 paths, repeats included. The choices were of these sorts: AsH₂ goes to the Ge atom and H to the P atom; AsH₂ goes to the P atom and H to the Ge atom. Some of those tries were on this slab with its other bare atoms of group IV capped by H, since the potential can let them catch the fragments. A saddle from there was only a first guess on the bare slab. 4 of the lowest paths were then tried in DFT. The record gives one that runs downhill from the gas if there is one, and otherwise the lowest, preferring those without side reactions. Each saddle has a negative curvature in DFT, and was followed down on both sides. A lower path, or another reaction altogether, may exist. Any barrier between the gas and the path's start wasn't searched for in DFT.", "zero_point_terms": "They are harmonic, from the vibrations of 11 atoms at and around the reacting bonds, with all the others held. Each is for r²SCAN+rVV10's own states, and needn't suit a method whose value is between others.", "warnings": "The optimiser's points go through the program's interface for dynamics, which can warn of a trajectory's energy whenever the search jumps to an unrelated structure. A real change of electronic state at a given structure shows against its single point, and is then listed as a doubt."}, "known_errors": ["This sort of step missed our check against measurements. Against 3 measured activation energies of hydrides' and HCl's sticking on Si(001) and Ge(001), with zero-point terms added and the lowest of our mechanisms for each, r²SCAN+rVV10 was off by 0.33 eV on average (98% of their mean size), and too low in each. On the same structures the error was 0.26 eV (77%) in HSE06-D3(BJ), 0.21 eV (62%) in rev-vdW-DF2, 0.19 eV (57%) in RPBE. An apparent activation energy of sticking is only a rough measure of the saddle's energy from the gas.", "In 94 random steps of this kind, a second search with two to four times the tries found a path more than 0.1 eV lower, or one with no barrier, in 6, where barriers averaged 1.0 eV. Six slower ones hadn't ended, and neither search can find a mechanism that wasn't among its routes.", "On our structures, mostly of non-metals, VASP's single points repeated 133 of r²SCAN+rVV10's barriers to 0.008 eV on average (1% of their mean size), and 159 reaction energies to 0.012 eV (1%). A finer k-mesh moved such values by under 0.01 eV on average (under 1%), and by 0.17 eV at most.", "Energies are electronic ones, extrapolated to no smearing, with no zero-point, thermal or entropy terms and no spin–orbit coupling. They hold for this slab and coverage, and the slab's size wasn't varied for this case."], "doubts": ["Some of these results are doubtful; see the notes after them."], "reacting_bonds": {"site_and_mechanism": "AsH₂ goes to the Ge atom and H to the P atom", "bonds_to_form": ["As145–Ge11", "H146–P12"], "bonds_to_break": ["As145–H146"]}, "outcome": "One saddle was found on the path.", "values": [{"quantity": "barrier", "definition": "The energy of the saddle less that of the adsorbed complex. The path itself starts 0.14 eV above the latter, and no barrier between those two was calculated.", "eV": {"r²SCAN+rVV10": 0.87, "HSE06-D3(BJ)": 0.97, "rev-vdW-DF2": 0.79, "RPBE": 0.83}, "agreement": "The slab's 3 methods with dispersion span 0.18 eV, or 21% of r²SCAN+rVV10's value.", "zero_point_term_to_add_eV": {"r²SCAN+rVV10": -0.1}}, {"quantity": "saddle's energy from the gas", "definition": "The energy of the saddle less that of the reactants apart. It's negative where the saddle lies below the gas's level.", "eV": {"r²SCAN+rVV10": 0.01, "HSE06-D3(BJ)": -0.08, "rev-vdW-DF2": 0.12, "RPBE": 0.51}, "agreement": "The slab's 3 methods with dispersion disagree on the sign, and span 0.20 eV.", "zero_point_term_to_add_eV": {"r²SCAN+rVV10": -0.03}}, {"quantity": "reverse barrier", "definition": "The energy of the saddle less that of the path's end.", "eV": {"r²SCAN+rVV10": 1.5, "HSE06-D3(BJ)": 1.57, "rev-vdW-DF2": 1.41, "RPBE": 1.47}, "agreement": "The slab's 3 methods with dispersion span 0.16 eV, or 11% of r²SCAN+rVV10's value.", "zero_point_term_to_add_eV": {"r²SCAN+rVV10": -0.1}}, {"quantity": "adsorption energy", "definition": "The energy of the adsorbed complex less that of the reactants apart. It's negative where the gas binds, before it reacts. Only places near the reacting sites were searched.", "eV": {"r²SCAN+rVV10": -0.87, "HSE06-D3(BJ)": -1.05, "rev-vdW-DF2": -0.67, "RPBE": -0.32}, "agreement": "The slab's 3 methods with dispersion agree on the sign, and span 0.38 eV, or 44% of r²SCAN+rVV10's value. RPBE, without dispersion, has the same sign as r²SCAN+rVV10.", "zero_point_term_to_add_eV": {"r²SCAN+rVV10": 0.06}}, {"quantity": "reaction energy", "definition": "The energy of the path's end less that of the reactants apart. It's negative where the step releases energy. The product is the minimum in which this path ends, and may not be the lowest.", "eV": {"r²SCAN+rVV10": -1.49, "HSE06-D3(BJ)": -1.66, "rev-vdW-DF2": -1.29, "RPBE": -0.96}, "agreement": "The slab's 3 methods with dispersion agree on the sign, and span 0.37 eV, or 25% of r²SCAN+rVV10's value. RPBE, without dispersion, has the same sign as r²SCAN+rVV10.", "zero_point_term_to_add_eV": {"r²SCAN+rVV10": 0.07}}], "rate_constants": {"about": "log₁₀ of rates in s⁻¹ over one saddle at one site, by harmonic transition-state theory. Each takes its method's energies, and r²SCAN+rVV10's quantum vibrations of the atoms that the zero-point terms cover, with those under 50 cm⁻¹ raised to that. The spread is that of the methods with dispersion. It isn't the whole error, since tunnelling, other paths, anharmonic motion and the other atoms' entropy are left out. None is given where a barrier is too low for the theory, or from a molecule that the method binds by under 3kT. They haven't been checked against measurements, and aren't rates of growth or etching.", "tables": [{"of": "From the gas over the saddle. It's for a free site and an ideal gas at 1 Torr, and holds while adsorbed molecules mostly desorb again. None is given where they would mostly fill the site.", "rates": [{"celsius": 300, "log10_per_second": {"r²SCAN+rVV10": 2.3, "HSE06-D3(BJ)": 3.1, "rev-vdW-DF2": 1.3, "RPBE": -2.1}, "spread_in_decades": 1.8}, {"celsius": 400, "log10_per_second": {"r²SCAN+rVV10": 2.4, "HSE06-D3(BJ)": 3.1, "rev-vdW-DF2": 1.5, "RPBE": -1.4}, "spread_in_decades": 1.6}, {"celsius": 500, "log10_per_second": {"r²SCAN+rVV10": 2.5, "HSE06-D3(BJ)": 3.0, "rev-vdW-DF2": 1.7, "RPBE": -0.8}, "spread_in_decades": 1.3}]}, {"of": "From the adsorbed complex over the saddle. The molecule can desorb instead, so this doesn't rank gases by how readily they react.", "rates": [{"celsius": 300, "log10_per_second": {"r²SCAN+rVV10": 6.0, "HSE06-D3(BJ)": 5.1, "rev-vdW-DF2": 6.7, "RPBE": 6.3}, "spread_in_decades": 1.6}, {"celsius": 400, "log10_per_second": {"r²SCAN+rVV10": 7.0, "HSE06-D3(BJ)": 6.3, "rev-vdW-DF2": 7.7, "RPBE": 7.3}, "spread_in_decades": 1.4}, {"celsius": 500, "log10_per_second": {"r²SCAN+rVV10": 7.8, "HSE06-D3(BJ)": 7.2, "rev-vdW-DF2": 8.4, "RPBE": 8.1}, "spread_in_decades": 1.2}]}, {"of": "Backwards from the path's end over the saddle.", "rates": [{"celsius": 300, "log10_per_second": {"r²SCAN+rVV10": 1.0, "HSE06-D3(BJ)": 0.3, "rev-vdW-DF2": 1.7, "RPBE": 1.2}, "spread_in_decades": 1.4}, {"celsius": 400, "log10_per_second": {"r²SCAN+rVV10": 2.8, "HSE06-D3(BJ)": 2.3, "rev-vdW-DF2": 3.5, "RPBE": 3.0}, "spread_in_decades": 1.2}, {"celsius": 500, "log10_per_second": {"r²SCAN+rVV10": 4.2, "HSE06-D3(BJ)": 3.7, "rev-vdW-DF2": 4.8, "RPBE": 4.4}, "spread_in_decades": 1.1}]}]}, "notes": ["HSE06-D3(BJ)'s values are less sure, since the program warned of the surface before the step and the saddle (gap may close)."], "states": {"about": "All of these are r²SCAN+rVV10's, unless a key names another method. An atom's number is its place in the cell, and a bonded neighbour is any atom within about 1.3 times the sum of the covalent radii, which at a saddle can be a mere contact. Energies count from the surface before the step, with any arriving gas far away. An imaginary wavenumber is from DFT's curvature along a direction that the optimiser's model gave, so its size is a lower limit. Stiff vibrations are the harmonic ones above 1300 cm⁻¹, of the atoms around the reacting bonds alone. Bader's charges are left out where their basins were doubtful, and on a slab with covalent bonds between like atoms, where their signs can mislead. Löwdin's are on another scale, and are too positive by the electrons that their orbitals miss, as their mean shows. Atoms' moments are Hirshfeld's. A slab's gap and edges are those of the whole thin slab at its k-points, surface states and underside included, so they aren't the material's own. Those points omit Γ, so they can overstate even the slab's gap, and serve only to compare states. Where a molecule has no bound empty level, its LUMO is a state of its box. The dipole is the whole cell's, and is positive where its positive end is on top.", "in_order": [{"state": "the surface before the step", "is": "a minimum", "bonded_neighbours_Å": {"Ge11": "P12 2.35, Ge23 2.44, Ge27 2.44", "P12": "Ge11 2.35, Ge28 2.39, Ge24 2.39"}, "loewdin_charges_e": {"Ge11": 0.17, "P12": -0.09, "mean of all atoms": 0.03}, "moments_muB": {"cell": 1.0, "Ge11": 0.24, "Ge8": 0.16, "Ge16": 0.16}, "gap_eV": {"r²SCAN+rVV10": 0.25, "HSE06-D3(BJ)": 0.4}, "band_edges_from_the_vacuum_eV": {"r²SCAN+rVV10": {"highest_filled": -4.67, "lowest_empty": -4.42}, "HSE06-D3(BJ)": {"highest_filled": -4.57, "lowest_empty": -4.17}}, "dipole_e_Å": -0.16}, {"state": "the arriving gas", "is": "a molecule of AsH₃", "lengths_Å": {"As145–H146": 1.52}, "stiff_vibrations_per_cm": [2189, 2204, 2204], "bonded_neighbours_Å": {"As145": "H148 1.52, H147 1.52, H146 1.52", "H146": "As145 1.52"}, "loewdin_charges_e": {"As145": 0.09, "H146": 0.03, "mean of all atoms": 0.04}, "homo_lumo_gap_eV": {"r²SCAN+rVV10": 6.79, "HSE06-D3(BJ)": 6.85}}, {"state": "the adsorbed complex", "is": "a minimum off the path, the lowest that was found with the gas whole, which may lie at another site", "energy_eV": -0.87, "lengths_Å": {"As145–H146": 1.5, "As145–Ge16": 2.52, "H148–Ge13": 2.87}, "stiff_vibrations_per_cm": [2122, 2243, 2262], "bonded_neighbours_Å": {"Ge13": "Ge29 2.52, Ge25 2.53, Ge14 2.53", "Ge16": "Ge28 2.49, Ge32 2.49, Ge15 2.58, As145 2.52", "As145": "H146 1.50, H147 1.50, H148 1.51, Ge16 2.52", "H146": "As145 1.50", "H148": "As145 1.51"}, "loewdin_charges_e": {"Ge13": -0.15, "Ge16": 0.05, "As145": 0.41, "H146": 0.06, "H148": 0.05, "mean of all atoms": 0.03}, "moments_muB": {"cell": 1.0, "Ge11": 0.52}, "gap_eV": {"r²SCAN+rVV10": 0.43, "HSE06-D3(BJ)": 0.74}, "dipole_e_Å": 0.29, "other_bonds_since_the_reactants": "Ge16–As145 formed"}, {"state": "the path's start", "is": "a minimum", "energy_eV": -0.73, "lengths_Å": {"As145–Ge11": 2.55, "H146–P12": 3.99, "As145–H146": 1.5}}, {"state": "the saddle", "is": "a saddle", "energy_eV": 0.01, "lengths_Å": {"As145–Ge11": 2.49, "H146–P12": 1.91, "As145–H146": 1.69}, "angles_deg": {"H146–As145–Ge11": 80, "As145–H146–P12": 122}, "imaginary_wavenumber_per_cm": 920, "stiff_vibrations_per_cm": [1315, 2175, 2237], "bonded_neighbours_Å": {"Ge11": "P12 2.45, Ge27 2.47, Ge23 2.47, As145 2.49", "P12": "Ge28 2.38, Ge24 2.39, Ge11 2.45", "As145": "H148 1.50, H147 1.51, H146 1.69, Ge11 2.49", "H146": "As145 1.69"}, "loewdin_charges_e": {"Ge11": 0.11, "P12": -0.08, "As145": 0.25, "H146": 0.07, "mean of all atoms": 0.03}, "moments_muB": {"cell": 1.0, "Ge8": 0.27, "Ge16": 0.26}, "gap_eV": {"r²SCAN+rVV10": 0.2, "HSE06-D3(BJ)": 0.32}, "dipole_e_Å": 0.25}, {"state": "the path's end", "is": "a minimum", "energy_eV": -1.49, "lengths_Å": {"As145–Ge11": 2.45, "H146–P12": 1.42, "As145–H146": 3.44}, "stiff_vibrations_per_cm": [2143, 2164, 2388], "bonded_neighbours_Å": {"Ge11": "As145 2.45, P12 2.46, Ge27 2.48, Ge23 2.48", "P12": "H146 1.42, Ge28 2.38, Ge24 2.42, Ge11 2.46", "As145": "H147 1.52, H148 1.52, Ge11 2.45", "H146": "P12 1.42"}, "loewdin_charges_e": {"Ge11": 0.12, "P12": 0.15, "As145": 0.04, "H146": 0.06, "mean of all atoms": 0.03}, "moments_muB": {"cell": 1.0, "Ge8": 0.55}, "gap_eV": {"r²SCAN+rVV10": 0.47, "HSE06-D3(BJ)": 0.78}, "dipole_e_Å": -0.06}]}, "structures": {"about": "Positions in Å of the reacting groups and the atoms that hold them, with the vacuum along +z. The slab is periodic in its plane, so two bonded atoms may be printed a cell apart. The minima and saddles are r²SCAN+rVV10's.", "the path's start": "Ge11 8.92 7.99 14.92; P12 11.29 7.99 15.35; Ge23 8.15 5.79 14.08; Ge24 11.85 6.04 14.05; Ge27 8.14 10.18 14.07; Ge28 11.86 9.89 14.03; As145 8.28 7.96 17.39; H146 8.79 6.83 18.23; H147 6.82 7.88 17.70; H148 8.67 9.12 18.26", "the saddle": "Ge11 8.81 8.00 15.01; P12 11.25 8.00 15.21; Ge23 8.13 5.81 14.10; Ge24 11.88 6.04 14.01; Ge27 8.13 10.18 14.09; Ge28 11.89 9.96 14.02; As145 9.07 8.01 17.49; H146 10.69 7.89 17.03; H147 8.27 7.13 18.41; H148 8.77 9.37 18.05", "the path's end": "Ge11 8.72 7.99 15.21; P12 11.17 7.99 15.04; Ge23 8.14 5.85 14.11; Ge24 11.86 5.92 14.01; Ge27 8.14 10.13 14.09; Ge28 11.88 10.01 13.99; As145 8.44 7.87 17.64; H146 11.64 8.01 16.38; H147 6.94 7.75 17.45; H148 8.34 9.39 17.75"}, "notes_on_the_results": {"doubts": ["In the adsorbed complex the molecule is bonded to Ge16, outside the named site. So a value that counts from or to that complex isn't this site's own."]}, "run_times": ["relaxations with the learned potential PET-MAD and D3(BJ) (144 atoms): 40 s on 8 vCPUs (AMD EPYC).", "a run of our DFT code that needed more memory, 10 runs (144 to 148 atoms): 338 to 1,071 s each on 16 vCPUs (AMD EPYC, Intel Xeon).", "r²SCAN+rVV10 relaxation in our DFT code, with the learned potential PET-MAD choosing the steps, 5 runs (144 to 148 atoms): 267 to 1,931 s each on 32 vCPUs (AMD EPYC, Intel Xeon).", "r²SCAN+rVV10 single point in our DFT code, with a search for lower electronic states, 9 runs (144 to 148 atoms): 416 to 1,557 s each on 16 vCPUs (AMD EPYC, Intel Xeon, Intel Xeon 6975P-C).", "r²SCAN+rVV10 relaxation in our DFT code, with the learned potential PET-MAD choosing the steps (144 atoms): 626 s on 16 vCPUs (AMD EPYC).", "search for the step's paths with the learned potential PET-MAD and D3(BJ), 2 runs (148 to 162 atoms): 883 to 1,221 s each on 16 vCPUs (AMD EPYC, Intel Xeon).", "r²SCAN+rVV10 relaxation of a molecule in our DFT code, with the learned potential PET-MAD choosing the steps (4 atoms): 14 s on 8 vCPUs (AMD EPYC).", "r²SCAN+rVV10 single point of a molecule in our DFT code, with a search for lower electronic states (4 atoms): 15 s on 8 vCPUs (AMD EPYC).", "r²SCAN+rVV10 search for saddles and their ends in our DFT code, with the learned potential PET-MAD choosing the steps (148 atoms): 5,755 s on 32 vCPUs (Intel Xeon).", "rev-vdW-DF2 single point of a molecule in our DFT code, with a search for lower electronic states (4 atoms): 11 s on 8 vCPUs (AMD EPYC).", "RPBE single point of a molecule in our DFT code, with a search for lower electronic states (4 atoms): 7 s on 8 vCPUs (AMD EPYC).", "HSE06-D3(BJ) single point of a molecule in our DFT code, with a search for lower electronic states (4 atoms): 12 s on 8 vCPUs (AMD EPYC).", "rev-vdW-DF2 single point in our DFT code, with a search for lower electronic states (144 atoms): 934 s on 16 vCPUs (Intel Xeon).", "RPBE single point in our DFT code, with a search for lower electronic states (144 atoms): 420 s on 16 vCPUs (AMD EPYC).", "HSE06-D3(BJ) single point in our DFT code, with a search for lower electronic states (144 atoms): 40 s on one H100.", "rev-vdW-DF2 single points on 3 structures in our DFT code, with a search for lower electronic states (148 atoms): 1,978 s on 16 vCPUs (AMD EPYC).", "RPBE single points on 3 structures in our DFT code, with a search for lower electronic states (148 atoms): 1,657 s on 16 vCPUs (Intel Xeon).", "HSE06-D3(BJ) single points on 3 structures in our DFT code, with a search for lower electronic states (148 atoms): 124 s on one H100.", "r²SCAN+rVV10 force constants by finite differences in our DFT code, 4 runs (144 to 148 atoms): 1,432 to 3,166 s each on 32 vCPUs (AMD EPYC, Intel Xeon).", "r²SCAN+rVV10 force constants by finite differences in our DFT code (4 atoms): 38 s on 8 vCPUs (AMD EPYC)."]}